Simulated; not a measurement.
{"formula": "Ti5Ga", "space_group": "P-62m", "property": "relaxed structure and formation energy", "method": {"name": "r²SCAN", "program": "dft", "known_error": "On alloys and other crystals with few anions or none in our tests, it missed measured formation enthalpies by 0.05 eV per atom and volumes by 1.5% on average. Its competing phases and elements may have used any of our builds. Put on one zero, their energies agreed within 0.13 meV per atom in nine of ten, but about one magnetic run in fifty ended in another state."}, "notes": ["A learned potential took the relaxation's first steps, and DFT finished it. No distortion of lower symmetry was looked for, except any that an order of spins or orbitals brings, so the crystal may be unstable against one.", "The hull is built from a list of measured and predicted phases of these elements, in the same method. Most of those were relaxed by a learned potential and then loosely by DFT, which in a few left the potential's cell as it was.", "In our tests the cohesive energies of 22 transition metals missed by 0.4 eV per atom on average, and a compound carries its elements' errors in proportion.", "The states at the Fermi level are averaged over about 0.1 eV.", "A label such as Ti1 counts that element's sites, in the structure's order.", "The formation energy is relative to ω-Ti (lower in r²SCAN than its usual form) and α-Ga.", "Our list of phases has no other structure of this formula, so none was compared."], "values": {"formation_energy_eV_per_atom": -0.183, "energy_above_hull_meV_per_atom": 48, "cohesive_energy_eV_per_atom": 4.56, "band_gap_eV": 0.0, "states_at_fermi_level_per_eV_per_atom": 0.81, "unenhanced_sommerfeld_coefficient_mJ_per_K2_per_mol_of_atoms": 1.9, "density_g_per_cm3": 5.13, "volume_Å3_per_atom": 16.66, "magnetic_order": "none", "dimensions_of_bonding": 3, "is_polar": false, "nearest_neighbours_Å": {"Ti–Ti": 2.75, "Ti–Ga": 2.8}, "neighbours": {"Ti1": "9 Ti (6 at 2.87 and 3 at 2.89 Å) and 3 Ga at 2.89 Å [anticuboctahedron]", "Ti2": "10 Ti (2 at 2.75, 4 at 2.87 and 4 at 2.96 Å) and 2 Ga at 2.80 Å [anticuboctahedron]", "Ga": "12 Ti (6 at 2.80 and 6 at 2.89 Å) [anticuboctahedron]"}, "lowest_mixture_of_other_formulas": [{"formula": "Ti3Ga", "space_group": "P6_3/mmc", "share_of_atoms": 0.667, "formation_energy_eV_per_atom": -0.346, "structure_is_from": "the Materials Project"}, {"formula": "Ti", "share_of_atoms": 0.333}], "energy_above_that_mixture_meV_per_atom": 48}, "structure": {"cell": {"a": 4.998, "c": 4.62}, "sites": [["Ti", "2c", "1/3", "2/3", 0], ["Ti", "3g", 0.3174, 0, 0.5], ["Ga", "1a", 0, 0, 0]], "relaxed_in": "r²SCAN", "before_relaxation": {"source": "a calculated one from the Open Quantum Materials Database", "space_group": "P-62m", "cell": {"a": 4.983, "c": 4.63}, "sites": [["Ti", "2c", "1/3", "2/3", 0], ["Ti", "3g", 0.3201, 0, 0.5], ["Ga", "1a", 0, 0, 0]]}}, "notes_on_the_results": {"notes": ["The relaxed crystal is itself among the listed phases, one from OQMD.", "No lower state came from starting with parallel or opposed spins."]}, "run_times": {"relaxation_and_ground_state": ["The learned potential PET-MAD, first guess at the structure, which DFT may not use (6 atoms): 10 s on 4 vCPUs (AMD EPYC).", "r²SCAN single point, 16 runs: from 6 s (6 atoms, 392 k-points, light settings) to 65 s (12 atoms, 192 k-points, spin-polarised, light settings) on 4 vCPUs (AMD EPYC), summing to 6.0 min.", "r²SCAN single point (12 atoms, 192 k-points, spin-polarised, light settings): 26 s on 16 vCPUs (AMD EPYC).", "r²SCAN relaxation (6 atoms, 8×8×8 k-mesh, 5 steps): 14 s on 4 vCPUs (AMD EPYC).", "r²SCAN single point with band energies (6 atoms, 576 k-points, bands at 188 k-points): 13 s on 4 vCPUs (AMD EPYC).", "Together these used 33 vCPU-minutes."]}}